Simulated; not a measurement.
{"formula": "Eu3Ge5", "space_group": "Cmcm", "property": "magnetic moments under pressure", "method": {"name": "r²SCAN, from cells of slightly less and more volume with the shape and atoms relaxed, at 0 K", "program": "dft", "known_error": "In our tests of r²SCAN on three strongly magnetic metals, the net moment's fall with pressure was within 12% of the measured one in two of them, but three times too small in YFe₂, and in 29 crystals whose d ln m/d ln V was 1 or more, another meta-GGA found no magnetic order in half, and typically differed by a factor of two in the rest."}, "notes": ["The remaining notes are on the crystal's structure and ground state.", "r²SCAN puts Eu's filled 4f levels too high, which narrows the gap of a compound of divalent Eu or closes it, and its volume can be 5% too small.", "r²SCAN can choose the wrong magnetic order in a metal."], "caution": "The crystal's structure or ground state is in some doubt; see the notes after the results.", "values": {"log_moment_slope_with_log_volume": 0.06, "hydrostatic_bulk_modulus_GPa": 51.4}, "structure": {"cell": {"a": 9.686, "b": 7.912, "c": 9.726}, "sites": [["Eu", "4c", 0, 0.153, 0.25], ["Eu", "8e", 0.2941, 0, 0], ["Ge", "4c", 0, 0.5528, 0.25], ["Ge", "8f", 0, 0.1931, 0.5593], ["Ge", "8g", 0.1914, 0.7867, 0.25]], "relaxed_in": "r²SCAN", "starting_structure": "a calculated one from the Materials Project"}, "ground_state": {"method": "r²SCAN", "program": "dft", "energy_above_hull_meV_per_atom": 0, "magnetic_order": "ferrimagnetic", "kind_of_order_is_decided_in_this_method": false}, "notes_on_the_results": {"notes": ["With 2% less and more volume (steps of 0.02 in ln V), and the shape and atoms relaxed, in the same magnetic order, the pressure changes by +1.08 and −0.98 GPa, which is a bulk modulus of 51.4 GPa. Each 1% of volume changes a by 0.34%, b by 0.37% and c by 0.30%.", "The integral of the spin density's size, which is 2.67 μB per atom, changes by −0.12% when squeezed and by +0.11% when stretched, so d ln m/d ln V is 0.06. The net moment changes by −0.008 and +0.008 μB per formula unit.", "The remaining notes are on the crystal's structure and ground state.", "Only estimates put some other structures of this formula higher, so one may still be lower. They rest partly on a stored DFT result in the DFT code's r²SCAN+rVV10, shifted by a fit to the scale of the DFT code's r²SCAN, and partly on a structure that a learned potential relaxed, and DFT didn't.", "The magnetic order is undecided, since the lowest states are too close to rank with confidence."]}, "run_times": {"this_property": ["r²SCAN relaxation in a fixed cell, 6 runs (16 atoms, 240 k-points, spin-polarised): from 80 s (2 steps) to 3.3 min (4 steps) on 16 vCPUs (AMD EPYC), summing to 14 min."]}}